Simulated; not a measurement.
{"formula": "HgZnS2", "space_group": "Pmn2_1", "property": "point defect", "of": {"defect": "Hg vacancy"}, "method": {"name": "r²SCAN supercell at one k-point, searched from several starting structures in PBEsol, corrected for its size, and set against HSE06's band edges", "program": "VASP 6.6.1, with our DFT code for the band edges and the permittivity, and pydefect 0.10.1 for the correction"}, "notes": ["Charges from +4 to −2 were calculated, in a supercell of 48 atoms whose images lie 9.6 Å apart. There, at one mean-value k-point, away from Γ, VASP relaxed 37 defect structures with PBEsol, and then, with r²SCAN, the best at each charge that the defect held. A relaxation stops, often at its first step in the second functional, once it is predicted to gain under 4 meV more in the first or 8 meV in the second, and that gain is counted. One that runs out of steps may have up to 50 meV left. The size correction (after Kumagai and Oba) uses a static permittivity of 12.1 to 14.9 by axis.", "At a charge of 0 or above, the vacancy's holes can bond the anions around it in many ways. So further starting structures brought those anions together, or moved one towards the empty site. The most promising new structures, if any, were also relaxed in r²SCAN, and count where it finds them clearly lower. A still lower one isn't ruled out.", "Only the nearest neighbours are listed, so longer bonds may be left out."], "caution": "Some of these results are doubtful; see the notes after them.", "structure": {"cell": {"a": 3.957, "b": 7.012, "c": 6.495}, "sites": [["Hg", "2a", 0, 0.1002, 0], ["Zn", "2a", 0, 0.4212, 0.4962], ["S", "2a", 0, 0.1066, 0.6062], ["S", "2a", 0, 0.4409, 0.1331]], "relaxed_in": "r²SCAN", "starting_structure": "a calculated one from the Alexandria database"}, "values": {"host_band_gap_eV": 1.49, "stable_charges": [2, 0, -2], "further_charges_may_be_stable": true, "transition_levels": [{"charges": "+2/0", "above_valence_band_eV": 0.53, "below_conduction_band_eV": 0.96}, {"charges": "0/-2", "above_valence_band_eV": 0.63, "below_conduction_band_eV": 0.87}], "formation_energy_with_fermi_level_at_valence_band_top_eV": {"+4": 0.91, "+2": 0.53, "0": 1.6, "-2": 2.85}, "formation_energy_with_fermi_level_in_mid_gap_eV": 1.36, "growth_for_these_energies": {"favours_the_defect": "most", "chemical_potentials_from_elements_at_0_K_eV": {"Hg": -0.48}, "in_equilibrium_with": ["the phases into which the crystal would decompose, in its place", "elemental S", "solid HgS from the Materials Project"]}, "opposite_growth": {"chemical_potentials_from_elements_at_0_K_eV": {"Hg": 0.0}, "in_equilibrium_with": ["the phases into which the crystal would decompose, in its place", "elemental Hg"], "adds_to_formation_energy_eV": 0.48}}, "ground_state": {"method": "r²SCAN", "program": "our DFT code", "energy_above_hull_meV_per_atom": 39, "magnetic_order": "none"}, "notes_on_the_results": {"notes": ["Aligned by the mean electrostatic potential, HSE06's valence-band top lies 0.37 eV below r²SCAN's, and its conduction-band bottom 0.24 eV above r²SCAN's, whose gap is 0.89 eV with the supercell's settings. These values leave out spin–orbit coupling, which hardly changes the ground state's gap. Unless it is said below, a deep level stays put while those edges move, so its depth changes by that edge's shift.", "The level (+2/0) takes more than one electron at once, and there the charge +1 lies at most 0.53 eV higher (which is what a free hole adds to the charge of 0), so the size of any negative U isn't known. The level (0/−2) takes more than one electron at once (negative U), and there the charge −1 lies 0.23 eV higher with its hole self-trapped (and its self-interaction taken out).", "At a charge of −2, its 4 nearest S (at first 2.55 Å away) move by 0.1 to 0.3 Å inwards. At a charge of 0, its 4 nearest S (at first 2.55 Å away) move by 0.1 to 0.5 Å inwards, and two S have formed a bond of 2.10 Å. At a charge of +2, one S atom nearby moves 2.4 Å, into the empty site, and then has 2 S at 2.07 Å.", "At a charge of +4 it or the atoms near it can rearrange, but the best such structure that was found misses being stable by 0.38 eV where it comes nearest: one S atom nearby moves 2.2 Å, into the empty site, and then has 2 S at 1.96 to 2.16 Å, while one other S atom moves 2.1 Å towards the site, and 4 atoms have between them formed 3 S–S bonds of 1.96 to 2.16 Å.", "These energies put the crystal 39 meV per atom above its competing phases of other formulas, so it is taken as level with them, which narrows the chemical potentials' range or fixes them.", "The following capture's numbers are only for information, and aren't settled, since one of its two states is never stable. At a charge of −1 the defect can capture an electron from the conduction-band bottom, which frees 1.09 eV. The atoms then move, by 4.0 amu^½ Å in mass-weighted distance, and give 0.42 eV to phonons, so the emission peaks at 0.67 eV. Of that relaxation, 0.12 eV is the correction for the cell's size, mostly for the ions' polarisation beyond it. The motion and its forces are only those within the cell. By the forces that set off that motion, the phonons' mean energy is 22 meV, and so the Huang–Rhys factor is 19. That makes the band 0.23 eV wide at half its height in the cold, and 0.36 eV at 300 K. The two states' parabolas cross 0.27 eV up, which is the classical barrier to capture without light. Any error in HSE06's gap passes into these energies. This capture is at the level (−1/−2), 0.40 eV above the valence-band top and 1.09 eV below the conduction-band bottom. That isn't among the levels above, since the state at a charge of −1 misses being stable by 0.23 eV where it comes nearest. In that state the hole traps itself. 58% of its orbital is on one S, with 13% in all on two more S nearby. The first S's 3 bonds to Zn, of 2.30 Å, lengthen by 0.09 Å. The S moves 0.29 Å relative to those neighbours.", "With the Fermi level at the valence-band top, the formation energy is 2.45 eV at a charge of −1. By these runs that charge is never stable.", "With the Fermi level less than 0.07 eV below the conduction-band bottom its energy is below zero, so it would form until it had pushed the Fermi level back.", "The remaining notes are on the crystal's structure and ground state.", "Another structure of this formula, one built by analogy in space group P-4m2, lies 5 meV per atom below the crystal.", "Without spin–orbit coupling, a narrow gap in r²SCAN of a compound of Sb, Te, Hg or Tl can be too wide as well as too narrow."], "on_the_method": {"known_error": "This sort of defect wasn't checked systematically, but donors' levels deeper than 0.1 eV were 0.4 eV from measured ones on average, and anion vacancies' 0.6 eV; formation energies were 0.5 eV off for Schottky and Frenkel pairs, nearly all in halides, and a like calculation of neutral oxygen vacancies was 0.8 eV off."}}, "run_times": {"this_property": ["Our DFT code, r²SCAN single point (8 atoms, 54 k-points): 9 s on 4 vCPUs (Intel Xeon).", "Our DFT code, HSE06 single point (8 atoms, 108 k-points): 96 s on 16 vCPUs (Intel Xeon).", "Our DFT code, r²SCAN single point with band energies (8 atoms, 108 k-points, bands at 4 k-points): 12 s on 4 vCPUs (Intel Xeon).", "Our DFT code, r²SCAN DFPT Γ-point phonons, permittivity and Born charges with their ground state (8 atoms, 128 k-points, further k-points of its own for the field's response): 47 s on 16 vCPUs (Intel Xeon).", "pydefect, finite-size charge corrections, 43 runs: 2 to 3 s each on 4 vCPUs (Intel Xeon), summing to 88 s.", "Its runs, timed or not, include those on the perfect crystal, and any on an element, but not those behind its hull of competing phases."]}}